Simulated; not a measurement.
{"material": "RhIn on β-Ga₂O₃(001)", "family": "contacts to zinc oxide and gallium oxide", "design": {"semiconductor": "beta-Ga2O3", "face": "(001)", "contact": "RhIn"}, "name": "RhIn on β-Ga₂O₃(001)", "semiconductor": "beta-Ga2O3", "semiconductor_face": "(001)", "contact": "RhIn", "contact_structure": "relaxed from COD 1539275", "contact_space_group": "Pm-3m", "spin": "none, so any magnetic order is left out", "terminating_element": null, "segregated_element": null, "method": "Periodic cells of alternating semiconductor and contact, each with two interfaces and its own orientation of the contact, which takes the strain. The learned potential PET-MAD chose each cell's endings and arrangement. The DFT code then relaxed all but the semiconductor's middle in r²SCAN (PAW, 480 eV). A barrier joins r²SCAN's Fermi level to the bulk's HSE06 band edges through the electrostatic potential in that middle. It and the interface energy are means of the cell's two interfaces. The interface energy is against the bulk semiconductor and the strained contact, whose strain energy is the learned potential's, at the chemical potentials given, which are in the middle of any range that is left free, and against the pure element for any added atoms. That with no reservoir has each cell at the potentials that favour it least, of those that the two crystals allow. A relaxation has settled once its forces are under 0.12 eV/Å and the next step promises under 0.03 eV, or once they are under 0.35 eV/Å and two steps have gained under 0.03 eV.", "check_against_measurements": {"summary": "This method failed its comparison with measurements on such contacts. Against published electron barriers of 28 contacts on ZnO and β-Ga₂O₃, it was 0.57 eV off (root mean square), and 0.28 eV too low on average. The difference between two contacts was 0.75 eV off, which is worse than the 0.25 eV of predicting none, as it makes barriers vary with the metal far more than measured ones do. Compounds and interface energies are unchecked. That comparison came before the search was made to favour stoichiometric faces, and a rerun of most of its cases was still worse than predicting none. The calculated gaps of ZnO and β-Ga₂O₃ are only 2.50 and 4.19 eV, against a measured 3.35 (as quoted in Allen's thesis, University of Canterbury, 2008) and 4.88 (as quoted by Mock et al., Physical Review B 96, 245205, 2017), so hole barriers are probably too low. So these values are this method's, and aren't known to be a real contact's.", "properties": {}}, "notes": ["every interface is clean and at 0 K; the search lets the outer 3 to 4 Å of each crystal mix, which for a reactive metal can take up most or all of the contact, as that may be only 11 Å thick", "the search is short and can miss the lowest arrangement, and the barriers have no image lowering or band bending", "the k-mesh is shifted to leave out the zone's centre, so states at a band's very edge aren't sampled; a negative barrier means that the Fermi level lies in the band, and its size is rough", "in choosing the cells, any more or less O than a stoichiometric face has was priced at whichever end of the semiconductor's range of chemical potentials favours it least"], "caution": "Some of these results are doubtful; see the notes after them.", "electron_barrier_eV": 1.27, "hole_barrier_eV": 2.91, "hse06_band_gap_eV": 4.19, "interface_energy_J_per_m2": 1.25, "interface_energy_with_no_reservoir_J_per_m2": 1.7, "values_are": "means over the cells", "cells_without_a_result": 0, "barrier_standard_error_eV": 0.19, "barrier_standard_error_is": "from the 0.27 eV by which such a contact's cells usually scatter", "chemical_potentials_against_the_elements_eV": {"Ga": -2.61, "O": -1.74, "Rh": -0.52, "In": -0.52}, "cells": [{"contact_face": "(100)", "contact_strains_percent": [-4.4, -5.2], "area_angstrom2": 74.5, "formula": "Ga64In40O96Rh32", "electron_barrier_eV": 1.35, "hole_barrier_eV": 2.84, "interface_energy_J_per_m2": 1.11, "k_mesh": [4, 2, 1], "largest_force_eV_per_angstrom": 0.082, "relaxation_settled": true, "thickest_mixed_layer_angstrom": 0.0, "contact_atoms": 72, "contact_atoms_over_3.6_angstrom_from_the_semiconductors": 56, "structure_from_the_learned_potential": {"lattice_angstrom": [[-6.077, 0.0, 0.0], [0.0, -12.256, 0.0], [0.005, 5.085, 39.3]], "species": ["Rh", "Rh", "Rh", "Rh", "Rh", "Rh", "Rh", "Rh", "In", "In", "In", "In", "In", "In", "In", "In", "O", "O", "O", "O", "Ga", "Ga", "Ga", "Ga", "O", "O", "O", "O", "Ga", "Ga", "Ga", "Ga", "O", "O", "O", "O", "O", "O", "O", "O", "Ga", "Ga", "Ga", "Ga", "O", "O", "O", "O", "Ga", "Ga", "Ga", "Ga", "O", "O", "O", "O", "O", "O", "O", "O", "Ga", "Ga", "Ga", "Ga", "O", "O", "O", "O", "Ga", "Ga", "Ga", "Ga", "O", "O", "O", "O", "O", "O", "O", "O", "Ga", "Ga", "Ga", "Ga", "O", "O", "O", "O", "Ga", "Ga", "Ga", "Ga", "O", "O", "O", "O", "O", "O", "O", "O", "Ga", "Ga", "Ga", "Ga", "O", "O", "O", "O", "Ga", "Ga", "Ga", "Ga", "O", "O", "O", "O", "O", "O", "O", "O", "Ga", "Ga", "Ga", "Ga", "O", "O", "O", "O", "Ga", "Ga", "Ga", "Ga", "O", "O", "O", "O", "O", "O", "O", "O", "Ga", "Ga", "Ga", "Ga", "O", "O", "O", "O", "Ga", "Ga", "Ga", "Ga", "O", "O", "O", "O", "O", "O", "O", "O", "Ga", "Ga", "Ga", "Ga", "O", "O", "O", "O", "Ga", "Ga", "Ga", "Ga", "O", "O", "O", "O", "In", "In", "In", "In", "In", "In", "In", "In", "Rh", "Rh", "Rh", "Rh", "Rh", "Rh", "Rh", "Rh", "In", "In", "In", "In", "In", "In", "In", "In", "Rh", "Rh", "Rh", "Rh", "Rh", "Rh", "Rh", "Rh", "In", "In", "In", "In", "In", "In", "In", "In", "Rh", "Rh", "Rh", "Rh", "Rh", "Rh", "Rh", "Rh", "In", "In", "In", "In", "In", "In", "In", "In"], "cartesian_positions_angstrom": [[-3.797, -6.98, -14.447], [-0.759, -6.98, -14.447], [-3.805, -0.852, -14.448], [-0.766, -0.852, -14.448], [-3.896, -3.937, -14.409], [-0.858, -3.937, -14.409], [-3.704, -10.066, -14.411], [-0.666, -10.066, -14.411], [-2.402, -5.435, -12.71], [-5.441, -5.435, -12.71], [-2.16, -11.562, -12.71], [-5.198, -11.562, -12.71], [-5.404, -2.341, -12.704], [-2.366, -2.341, -12.704], [-5.233, -8.469, -12.704], [-2.195, -8.469, -12.704], [-2.875, -5.941, -10.73], [-1.686, -12.069, -10.73], [-5.913, -5.941, -10.729], [-4.725, -12.068, -10.729], [-5.941, -2.758, -10.14], [-2.903, -2.758, -10.14], [-4.694, -8.886, -10.142], [-1.656, -8.887, -10.142], [-0.141, -9.899, -9.818], [-3.18, -9.899, -9.819], [-1.379, -3.772, -9.82], [-4.417, -3.772, -9.82], [-4.429, -5.674, -9.521], [-0.133, -11.801, -9.521], [-3.17, -11.802, -9.522], [-1.392, -5.674, -9.521], [-3.064, -1.422, -8.842], [-0.026, -1.422, -8.842], [-4.535, -7.55, -8.843], [-1.496, -7.552, -8.843], [-4.592, -11.643, -8.104], [-1.554, -11.644, -8.102], [-6.043, -5.515, -8.104], [-3.005, -5.515, -8.103], [-3.014, -7.396, -7.408], [-4.583, -1.268, -7.407], [-1.545, -1.268, -7.407], [-6.053, -7.396, -7.407], [-3.017, -9.306, -7.099], [-6.055, -9.306, -7.099], [-4.58, -3.178, -7.099], [-1.541, -3.178, -7.099], [-1.498, -10.302, -6.799], [-4.537, -10.303, -6.799], [-3.06, -4.175, -6.798], [-0.022, -4.175, -6.799], [-4.538, -7.036, -6.262], [-3.059, -0.908, -6.261], [-1.5, -7.036, -6.261], [-0.021, -0.908, -6.261], [-4.554, -10.773, -5.029], [-3.042, -4.646, -5.029], [-1.516, -10.773, -5.029], [-0.004, -4.646, -5.029], [-4.557, -7.505, -4.484], [-3.038, -1.377, -4.484], [-1.519, -7.505, -4.484], [0.0, -1.377, -4.484], [-4.557, -2.371, -4.196], [-3.038, -8.498, -4.196], [-1.519, -2.371, -4.196], [0.0, -8.498, -4.196], [-4.557, -4.28, -3.866], [-3.038, -10.408, -3.866], [-1.519, -4.28, -3.866], [0.0, -10.408, -3.866], [-4.557, -6.171, -3.178], [-3.038, -0.043, -3.178], [-1.519, -6.171, -3.178], [0.0, -0.043, -3.178], [-4.557, -10.242, -2.462], [-3.038, -4.115, -2.462], [-1.519, -10.242, -2.462], [0.0, -4.115, -2.462], [-4.557, -12.133, -1.775], [-3.038, -6.005, -1.775], [-1.519, -12.133, -1.775], [0.0, -6.005, -1.775], [-4.557, -1.787, -1.445], [-3.038, -7.915, -1.445], [-1.519, -1.787, -1.445], [0.0, -7.915, -1.445], [-4.557, -8.908, -1.156], [-3.038, -2.78, -1.156], [-1.519, -8.908, -1.156], [0.0, -2.78, -1.156], [-4.557, -5.652, -0.616], [-3.038, -11.78, -0.616], [-1.519, -5.652, -0.616], [0.0, -11.78, -0.616], [-4.557, -9.376, 0.616], [-3.038, -3.248, 0.616], [-1.519, -9.376, 0.616], [0.0, -3.248, 0.616], [-4.557, -6.119, 1.156], [-3.038, -12.247, 1.156], [-1.519, -6.119, 1.156], [0.0, -12.247, 1.156], [-4.557, -0.985, 1.445], [-3.038, -7.113, 1.445], [-1.519, -0.985, 1.445], [0.0, -7.113, 1.445], [-4.557, -2.894, 1.775], [-3.038, -9.022, 1.775], [-1.519, -2.894, 1.775], [0.0, -9.022, 1.775], [-4.557, -4.785, 2.462], [-3.038, -10.913, 2.462], [-1.519, -4.785, 2.462], [0.0, -10.913, 2.462], [-4.557, -8.857, 3.178], [-3.038, -2.729, 3.178], [-1.519, -8.857, 3.178], [0.0, -2.729, 3.178], [-4.557, -10.747, 3.866], [-3.038, -4.619, 3.866], [-1.519, -10.747, 3.866], [0.0, -4.619, 3.866], [-4.557, -0.401, 4.196], [-3.038, -6.529, 4.196], [-1.519, -0.401, 4.196], [0.0, -6.529, 4.196], [-4.557, -7.522, 4.484], [-3.038, -1.394, 4.484], [-1.519, -7.522, 4.484], [0.0, -1.394, 4.484], [-4.554, -4.253, 5.029], [-3.042, -10.381, 5.03], [-1.515, -4.253, 5.029], [-0.003, -10.38, 5.029], [-4.537, -7.99, 6.262], [-3.058, -1.861, 6.262], [-1.498, -7.99, 6.262], [-0.02, -1.862, 6.262], [-4.535, -4.724, 6.799], [-1.496, -4.724, 6.798], [-3.058, -10.852, 6.799], [-0.019, -10.852, 6.799], [-3.016, -5.721, 7.098], [-6.054, -5.721, 7.098], [-1.539, -11.849, 7.098], [-4.577, -11.849, 7.098], [-1.544, -1.504, 7.407], [-4.582, -1.504, 7.407], [-3.013, -7.632, 7.407], [-6.052, -7.632, 7.407], [-3.006, -9.511, 8.103], [-4.591, -3.383, 8.102], [-1.553, -3.384, 8.102], [-6.043, -9.512, 8.102], [-1.498, -7.476, 8.842], [-3.062, -1.347, 8.842], [-4.535, -7.476, 8.841], [-0.024, -1.348, 8.842], [-4.429, -9.353, 9.521], [-3.168, -3.225, 9.521], [-0.13, -3.225, 9.521], [-1.39, -9.353, 9.521], [-4.416, -11.256, 9.82], [-1.378, -11.256, 9.82], [-0.14, -5.128, 9.821], [-3.179, -5.128, 9.82], [-1.655, -6.14, 10.139], [-4.693, -6.14, 10.138], [-2.902, -0.012, 10.14], [-5.94, -0.012, 10.14], [-1.683, -2.956, 10.726], [-4.721, -2.956, 10.726], [-5.913, -9.085, 10.728], [-2.874, -9.085, 10.728], [-5.394, -0.421, 12.703], [-2.356, -0.421, 12.703], [-2.183, -6.55, 12.704], [-5.222, -6.55, 12.703], [-5.429, -9.583, 12.707], [-2.154, -3.456, 12.707], [-2.391, -9.583, 12.707], [-5.193, -3.456, 12.707], [-3.696, -4.955, 14.409], [-0.658, -4.955, 14.409], [-0.85, -11.082, 14.41], [-3.888, -11.082, 14.41], [-3.795, -1.913, 14.447], [-0.757, -1.913, 14.447], [-0.752, -8.042, 14.448], [-3.79, -8.042, 14.448], [-2.249, -6.495, 16.17], [-2.251, -3.439, 16.198], [-2.3, -0.368, 16.169], [-2.296, -9.567, 16.198], [-5.287, -6.495, 16.17], [-5.289, -3.439, 16.198], [-5.338, -0.368, 16.169], [-5.335, -9.567, 16.198], [-0.738, -4.976, 17.91], [-0.754, -1.895, 17.91], [-0.772, -11.105, 17.91], [-0.756, -8.023, 17.91], [-3.777, -4.976, 17.91], [-3.792, -1.895, 17.91], [-3.81, -11.105, 17.91], [-3.794, -8.023, 17.91], [-2.267, -6.5, 19.658], [-2.267, -3.434, 19.642], [-2.283, -0.372, 19.658], [-2.283, -9.563, 19.642], [-5.306, -6.5, 19.658], [-5.305, -3.434, 19.642], [-5.322, -0.372, 19.658], [-5.322, -9.563, 19.642], [-0.74, -4.96, 21.388], [-0.756, -1.914, 21.391], [-0.772, -11.088, 21.39], [-0.756, -8.042, 21.39], [-3.778, -4.96, 21.388], [-3.795, -1.914, 21.391], [-3.81, -11.088, 21.39], [-3.794, -8.042, 21.39], [-2.253, -6.496, 23.101], [-2.251, -3.44, 23.131], [-2.298, -0.368, 23.103], [-2.302, -9.567, 23.132], [-5.292, -6.496, 23.101], [-5.289, -3.44, 23.131], [-5.336, -0.368, 23.103], [-5.34, -9.567, 23.132]]}, "structure_relaxed_in_r2scan": {"lattice_angstrom": [[-6.077, 0.0, 0.0], [0.0, -12.256, 0.0], [0.005, 5.148, 39.233]], "species": ["Rh", "Rh", "Rh", "Rh", "Rh", "Rh", "Rh", "Rh", "In", "In", "In", "In", "In", "In", "In", "In", "O", "O", "O", "O", "Ga", "Ga", "Ga", "Ga", "O", "O", "O", "O", "Ga", "Ga", "Ga", "Ga", "O", "O", "O", "O", "O", "O", "O", "O", "Ga", "Ga", "Ga", "Ga", "O", "O", "O", "O", "Ga", "Ga", "Ga", "Ga", "O", "O", "O", "O", "O", "O", "O", "O", "Ga", "Ga", "Ga", "Ga", "O", "O", "O", "O", "Ga", "Ga", "Ga", "Ga", "O", "O", "O", "O", "O", "O", "O", "O", "Ga", "Ga", "Ga", "Ga", "O", "O", "O", "O", "Ga", "Ga", "Ga", "Ga", "O", "O", "O", "O", "O", "O", "O", "O", "Ga", "Ga", "Ga", "Ga", "O", "O", "O", "O", "Ga", "Ga", "Ga", "Ga", "O", "O", "O", "O", "O", "O", "O", "O", "Ga", "Ga", "Ga", "Ga", "O", "O", "O", "O", "Ga", "Ga", "Ga", "Ga", "O", "O", "O", "O", "O", "O", "O", "O", "Ga", "Ga", "Ga", "Ga", "O", "O", "O", "O", "Ga", "Ga", "Ga", "Ga", "O", "O", "O", "O", "O", "O", "O", "O", "Ga", "Ga", "Ga", "Ga", "O", "O", "O", "O", "Ga", "Ga", "Ga", "Ga", "O", "O", "O", "O", "In", "In", "In", "In", "In", "In", "In", "In", "Rh", "Rh", "Rh", "Rh", "Rh", "Rh", "Rh", "Rh", "In", "In", "In", "In", "In", "In", "In", "In", "Rh", "Rh", "Rh", "Rh", "Rh", "Rh", "Rh", "Rh", "In", "In", "In", "In", "In", "In", "In", "In", "Rh", "Rh", "Rh", "Rh", "Rh", "Rh", "Rh", "Rh", "In", "In", "In", "In", "In", "In", "In", "In"], "cartesian_positions_angstrom": [[-3.801, -7.021, -14.447], [-0.763, -7.021, -14.447], [-3.798, -0.893, -14.447], [-0.76, -0.893, -14.447], [-3.886, -4.0, -14.405], [-0.848, -4.0, -14.405], [-3.712, -10.128, -14.405], [-0.674, -10.128, -14.405], [-2.381, -5.506, -12.715], [-5.419, -5.506, -12.715], [-2.18, -11.634, -12.715], [-5.218, -11.634, -12.715], [-5.418, -2.411, -12.714], [-2.38, -2.41, -12.714], [-5.218, -8.538, -12.714], [-2.18, -8.538, -12.714], [-2.863, -5.914, -10.723], [-1.696, -12.042, -10.723], [-5.902, -5.914, -10.723], [-4.734, -12.042, -10.723], [-5.927, -2.74, -10.145], [-2.889, -2.74, -10.145], [-4.709, -8.868, -10.145], [-1.671, -8.868, -10.145], [-0.155, -9.88, -9.799], [-3.194, -9.88, -9.799], [-1.366, -3.752, -9.799], [-4.404, -3.752, -9.799], [-4.424, -5.652, -9.508], [-0.135, -11.78, -9.508], [-3.174, -11.779, -9.508], [-1.385, -5.651, -9.508], [-3.068, -1.404, -8.833], [-0.03, -1.405, -8.834], [-4.529, -7.532, -8.834], [-1.491, -7.532, -8.833], [-4.598, -11.624, -8.097], [-1.56, -11.625, -8.097], [-6.037, -5.497, -8.097], [-2.999, -5.497, -8.098], [-3.01, -7.376, -7.411], [-4.587, -1.249, -7.411], [-1.548, -1.249, -7.411], [-6.048, -7.377, -7.411], [-3.015, -9.286, -7.089], [-6.053, -9.287, -7.089], [-4.581, -3.159, -7.089], [-1.543, -3.159, -7.089], [-1.497, -10.281, -6.799], [-4.535, -10.281, -6.799], [-3.061, -4.153, -6.799], [-0.023, -4.153, -6.799], [-4.534, -7.034, -6.256], [-3.063, -0.906, -6.256], [-1.495, -7.034, -6.256], [-0.024, -0.906, -6.256], [-4.554, -10.757, -5.028], [-3.042, -4.629, -5.028], [-1.516, -10.756, -5.028], [-0.004, -4.629, -5.028], [-4.557, -7.505, -4.484], [-3.038, -1.377, -4.484], [-1.519, -7.505, -4.484], [0.0, -1.377, -4.484], [-4.557, -2.371, -4.196], [-3.038, -8.498, -4.196], [-1.519, -2.371, -4.196], [0.0, -8.498, -4.196], [-4.557, -4.28, -3.866], [-3.038, -10.408, -3.866], [-1.519, -4.28, -3.866], [0.0, -10.408, -3.866], [-4.557, -6.171, -3.178], [-3.038, -0.043, -3.178], [-1.519, -6.171, -3.178], [0.0, -0.043, -3.178], [-4.557, -10.242, -2.462], [-3.038, -4.115, -2.462], [-1.519, -10.242, -2.462], [0.0, -4.115, -2.462], [-4.557, -12.133, -1.775], [-3.038, -6.005, -1.775], [-1.519, -12.133, -1.775], [0.0, -6.005, -1.775], [-4.557, -1.787, -1.445], [-3.038, -7.915, -1.445], [-1.519, -1.787, -1.445], [0.0, -7.915, -1.445], [-4.557, -8.908, -1.156], [-3.038, -2.78, -1.156], [-1.519, -8.908, -1.156], [0.0, -2.78, -1.156], [-4.557, -5.652, -0.616], [-3.038, -11.78, -0.616], [-1.519, -5.652, -0.616], [0.0, -11.78, -0.616], [-4.557, -9.376, 0.616], [-3.038, -3.248, 0.616], [-1.519, -9.376, 0.616], [0.0, -3.248, 0.616], [-4.557, -6.119, 1.156], [-3.038, -12.247, 1.156], [-1.519, -6.119, 1.156], [0.0, -12.247, 1.156], [-4.557, -0.985, 1.445], [-3.038, -7.113, 1.445], [-1.519, -0.985, 1.445], [0.0, -7.113, 1.445], [-4.557, -2.894, 1.775], [-3.038, -9.022, 1.775], [-1.519, -2.894, 1.775], [0.0, -9.022, 1.775], [-4.557, -4.785, 2.462], [-3.038, -10.913, 2.462], [-1.519, -4.785, 2.462], [0.0, -10.913, 2.462], [-4.557, -8.857, 3.178], [-3.038, -2.729, 3.178], [-1.519, -8.857, 3.178], [0.0, -2.729, 3.178], [-4.557, -10.747, 3.866], [-3.038, -4.619, 3.866], [-1.519, -10.747, 3.866], [0.0, -4.619, 3.866], [-4.557, -0.401, 4.196], [-3.038, -6.529, 4.196], [-1.519, -0.401, 4.196], [0.0, -6.529, 4.196], [-4.557, -7.522, 4.484], [-3.038, -1.394, 4.484], [-1.519, -7.522, 4.484], [0.0, -1.394, 4.484], [-4.554, -4.272, 5.029], [-3.042, -10.4, 5.029], [-1.515, -4.272, 5.029], [-0.004, -10.4, 5.029], [-4.533, -7.995, 6.257], [-3.062, -1.867, 6.257], [-1.495, -7.995, 6.257], [-0.023, -1.867, 6.257], [-4.534, -4.748, 6.8], [-1.496, -4.748, 6.8], [-3.061, -10.876, 6.8], [-0.023, -10.876, 6.8], [-3.014, -5.742, 7.092], [-6.053, -5.742, 7.092], [-1.542, -11.87, 7.092], [-4.581, -11.87, 7.092], [-1.548, -1.525, 7.412], [-4.586, -1.525, 7.412], [-3.009, -7.653, 7.412], [-6.047, -7.653, 7.412], [-2.998, -9.533, 8.099], [-4.596, -3.405, 8.099], [-1.558, -3.405, 8.099], [-6.036, -9.533, 8.099], [-1.489, -7.498, 8.836], [-3.066, -1.371, 8.836], [-4.527, -7.498, 8.836], [-0.028, -1.37, 8.836], [-4.421, -9.379, 9.511], [-3.173, -3.252, 9.511], [-0.134, -3.251, 9.511], [-1.382, -9.379, 9.511], [-4.401, -11.279, 9.803], [-1.363, -11.279, 9.803], [-0.154, -5.151, 9.803], [-3.192, -5.151, 9.803], [-1.669, -6.164, 10.149], [-4.708, -6.164, 10.149], [-2.886, -0.036, 10.148], [-5.924, -0.036, 10.148], [-1.695, -2.99, 10.727], [-4.733, -2.99, 10.727], [-5.898, -9.118, 10.727], [-2.86, -9.119, 10.727], [-5.415, -0.376, 12.718], [-2.377, -0.376, 12.718], [-2.175, -6.503, 12.718], [-5.213, -6.503, 12.718], [-5.416, -9.536, 12.719], [-2.174, -3.408, 12.719], [-2.378, -9.536, 12.719], [-5.212, -3.408, 12.719], [-3.707, -4.916, 14.411], [-0.669, -4.916, 14.411], [-0.844, -11.044, 14.41], [-3.882, -11.044, 14.41], [-3.792, -1.895, 14.452], [-0.754, -1.895, 14.452], [-0.758, -8.023, 14.452], [-3.797, -8.023, 14.452], [-2.255, -6.471, 16.151], [-2.252, -3.416, 16.191], [-2.295, -0.343, 16.151], [-2.298, -9.544, 16.191], [-5.294, -6.471, 16.151], [-5.29, -3.416, 16.191], [-5.334, -0.343, 16.151], [-5.337, -9.544, 16.191], [-0.741, -4.953, 17.882], [-0.754, -1.879, 17.885], [-0.771, -11.081, 17.882], [-0.758, -8.007, 17.885], [-3.779, -4.953, 17.882], [-3.792, -1.879, 17.885], [-3.809, -11.081, 17.882], [-3.796, -8.007, 17.885], [-2.268, -6.482, 19.618], [-2.268, -3.419, 19.622], [-2.282, -0.354, 19.618], [-2.283, -9.547, 19.622], [-5.306, -6.482, 19.618], [-5.306, -3.419, 19.622], [-5.321, -0.354, 19.618], [-5.321, -9.547, 19.622], [-0.741, -4.948, 21.359], [-0.757, -1.894, 21.355], [-0.771, -11.076, 21.359], [-0.755, -8.022, 21.355], [-3.779, -4.948, 21.359], [-3.796, -1.894, 21.355], [-3.809, -11.076, 21.359], [-3.793, -8.022, 21.355], [-2.252, -6.483, 23.049], [-2.255, -3.428, 23.089], [-2.298, -0.355, 23.048], [-2.296, -9.556, 23.089], [-5.291, -6.483, 23.049], [-5.293, -3.428, 23.089], [-5.336, -0.355, 23.048], [-5.334, -9.556, 23.089]]}}, {"contact_face": "(110)", "contact_strains_percent": [0.6, -4.4], "area_angstrom2": 55.9, "formula": "Ga48In26O72Rh20", "electron_barrier_eV": 1.2, "hole_barrier_eV": 2.99, "interface_energy_J_per_m2": 1.4, "k_mesh": [4, 4, 1], "largest_force_eV_per_angstrom": 0.082, "relaxation_settled": true, "thickest_mixed_layer_angstrom": 0.0, "contact_atoms": 46, "contact_atoms_over_3.6_angstrom_from_the_semiconductors": 32, "structure_from_the_learned_potential": {"lattice_angstrom": [[4.557, 6.128, 0.0], [-4.557, 6.128, 0.0], [-0.751, -3.28, 36.841]], "species": ["In", "In", "In", "In", "Rh", "Rh", "Rh", "Rh", "Rh", "In", "In", "In", "In", "In", "Rh", "O", "O", "O", "Ga", "Ga", "Ga", "O", "O", "Ga", "O", "Ga", "Ga", "O", "O", "O", "O", "O", "O", "Ga", "Ga", "Ga", "O", "O", "O", "Ga", "Ga", "Ga", "O", "O", "O", "O", "O", "O", "Ga", "Ga", "Ga", "O", "O", "O", "Ga", "Ga", "Ga", "O", "O", "O", "O", "O", "O", "Ga", "Ga", "Ga", "O", "O", "O", "Ga", "Ga", "Ga", "O", "O", "O", "O", "O", "O", "Ga", "Ga", "Ga", "O", "O", "O", "Ga", "Ga", "Ga", "O", "O", "O", "O", "O", "O", "Ga", "Ga", "Ga", "O", "O", "O", "Ga", "Ga", "Ga", "O", "O", "O", "O", "O", "O", "Ga", "Ga", "Ga", "O", "O", "O", "Ga", "Ga", "Ga", "O", "O", "O", "O", "O", "O", "Ga", "Ga", "O", "Ga", "O", "O", "Ga", "Ga", "Ga", "O", "O", "O", "Rh", "In", "In", "In", "In", "In", "Rh", "Rh", "Rh", "Rh", "Rh", "In", "In", "In", "In", "In", "In", "In", "In", "Rh", "Rh", "Rh", "Rh", "In", "In", "In", "In", "Rh", "Rh", "Rh", "Rh"], "cartesian_positions_angstrom": [[-3.038, 7.942, -15.168], [-3.036, 4.804, -15.023], [1.521, 4.881, -14.963], [1.524, 7.894, -14.92], [-0.784, 3.318, -14.896], [-0.728, 9.444, -14.891], [3.838, 6.385, -14.67], [-0.793, 6.386, -14.679], [1.52, 3.106, -12.843], [-3.039, 6.479, -12.575], [-1.087, 1.847, -12.467], [-0.43, 7.972, -12.47], [3.436, 4.854, -12.431], [-0.397, 4.856, -12.436], [1.52, 9.826, -12.374], [3.093, 6.369, -10.827], [-0.058, 6.369, -10.828], [-3.04, 6.389, -10.52], [1.52, 3.307, -10.358], [-1.665, 3.42, -10.13], [0.146, 9.546, -10.127], [-1.426, 8.547, -9.888], [-0.094, 2.419, -9.891], [1.518, 6.52, -9.597], [1.52, 8.413, -9.583], [-0.011, 0.53, -9.421], [-1.512, 6.657, -9.42], [1.517, 4.677, -8.995], [-1.533, 4.727, -8.817], [0.012, 10.856, -8.817], [3.04, 6.719, -8.116], [-0.003, 6.719, -8.117], [-3.039, 6.786, -8.041], [-0.012, 4.837, -7.435], [3.048, 4.838, -7.436], [-3.039, 4.882, -7.366], [-1.504, 9.069, -7.134], [-0.016, 2.94, -7.135], [1.518, 9.096, -7.031], [3.026, 8.071, -6.802], [0.011, 8.071, -6.802], [-3.039, 8.129, -6.765], [-1.507, 5.228, -6.256], [-0.014, 11.356, -6.256], [1.519, 5.165, -6.302], [3.039, 7.598, -5.033], [-0.002, 7.598, -5.034], [-3.038, 7.622, -5.02], [-1.519, 4.751, -4.484], [0.0, 10.878, -4.484], [1.519, 4.751, -4.484], [-1.519, 9.885, -4.196], [0.0, 3.757, -4.196], [1.519, 9.885, -4.196], [-1.519, 7.976, -3.866], [0.0, 1.848, -3.866], [1.519, 7.976, -3.866], [-1.519, 6.085, -3.178], [0.0, 12.213, -3.178], [1.519, 6.085, -3.178], [3.038, 8.141, -2.462], [0.0, 8.141, -2.462], [-3.038, 8.141, -2.462], [3.038, 6.251, -1.775], [0.0, 6.251, -1.775], [-3.038, 6.251, -1.775], [3.038, 4.341, -1.445], [0.0, 4.341, -1.445], [-3.038, 4.341, -1.445], [-1.519, 3.348, -1.156], [0.0, 9.476, -1.156], [1.519, 3.348, -1.156], [-1.519, 6.604, -0.616], [0.0, 0.476, -0.616], [1.519, 6.604, -0.616], [-1.519, 2.88, 0.616], [0.0, 9.008, 0.616], [1.519, 2.88, 0.616], [-1.519, 6.136, 1.156], [0.0, 0.008, 1.156], [1.519, 6.136, 1.156], [3.038, 5.143, 1.445], [0.0, 5.143, 1.445], [-3.038, 5.143, 1.445], [-1.519, 9.361, 1.775], [0.0, 3.233, 1.775], [1.519, 9.361, 1.775], [-1.519, 7.471, 2.462], [0.0, 1.343, 2.462], [1.519, 7.471, 2.462], [-1.519, 3.399, 3.178], [0.0, 9.527, 3.178], [1.519, 3.399, 3.178], [3.038, 7.636, 3.866], [0.0, 7.636, 3.866], [-3.038, 7.636, 3.866], [3.038, 5.727, 4.196], [0.0, 5.727, 4.196], [-3.038, 5.727, 4.196], [-1.519, 4.734, 4.484], [0.0, 10.861, 4.484], [1.519, 4.734, 4.484], [-1.519, 7.991, 5.019], [0.002, 1.887, 5.034], [1.518, 8.015, 5.034], [-1.519, 4.321, 6.302], [0.013, 10.385, 6.256], [1.506, 4.257, 6.256], [-1.517, 7.484, 6.764], [-0.01, 1.414, 6.803], [1.533, 7.542, 6.802], [3.04, 6.516, 7.027], [-3.053, 6.544, 7.133], [0.018, 6.544, 7.133], [3.038, 4.602, 7.366], [0.012, 4.647, 7.435], [-3.05, 4.647, 7.435], [-1.519, 8.826, 8.04], [0.003, 2.766, 8.117], [1.516, 8.894, 8.116], [1.53, 4.758, 8.816], [-0.013, 10.886, 8.816], [-1.52, 4.808, 8.996], [0.009, 8.956, 9.421], [1.509, 2.827, 9.422], [3.039, 7.197, 9.577], [-1.519, 2.964, 9.598], [0.093, 7.066, 9.889], [-3.131, 7.066, 9.89], [1.665, 6.066, 10.124], [4.412, 6.065, 10.126], [-1.518, 6.181, 10.353], [-1.519, 9.225, 10.519], [0.055, 3.113, 10.828], [1.465, 9.241, 10.826], [3.04, 5.789, 12.363], [1.124, 10.76, 12.427], [0.4, 4.629, 12.434], [1.093, 7.639, 12.467], [0.43, 1.515, 12.47], [-1.517, 9.136, 12.573], [-1.517, 6.382, 12.837], [0.714, 9.232, 14.666], [0.793, 3.104, 14.684], [0.784, 6.171, 14.901], [-3.828, 6.174, 14.892], [3.032, 7.726, 14.92], [-1.523, 4.609, 14.959], [3.035, 4.689, 15.018], [-1.521, 7.673, 15.162], [0.747, 1.595, 17.194], [0.758, 4.623, 17.199], [0.767, 7.701, 17.207], [0.759, 10.757, 17.182], [-1.526, 3.11, 17.298], [-1.516, 6.134, 17.369], [-1.516, 9.244, 17.34], [3.034, 6.193, 17.306], [3.043, 7.715, 19.64], [-1.504, 4.616, 19.644], [-1.516, 7.709, 19.655], [3.033, 4.638, 19.631], [0.76, 9.221, 19.497], [-3.799, 6.204, 19.47], [0.77, 3.1, 19.544], [0.766, 6.145, 19.535]]}, "structure_relaxed_in_r2scan": {"lattice_angstrom": [[4.557, 6.128, 0.0], [-4.557, 6.128, 0.0], [-0.637, -3.257, 36.821]], "species": ["In", "In", "In", "In", "Rh", "Rh", "Rh", "Rh", "Rh", "In", "In", "In", "In", "In", "Rh", "O", "O", "O", "Ga", "Ga", "Ga", "O", "O", "Ga", "O", "Ga", "Ga", "O", "O", "O", "O", "O", "O", "Ga", "Ga", "Ga", "O", "O", "O", "Ga", "Ga", "Ga", "O", "O", "O", "O", "O", "O", "Ga", "Ga", "Ga", "O", "O", "O", "Ga", "Ga", "Ga", "O", "O", "O", "O", "O", "O", "Ga", "Ga", "Ga", "O", "O", "O", "Ga", "Ga", "Ga", "O", "O", "O", "O", "O", "O", "Ga", "Ga", "Ga", "O", "O", "O", "Ga", "Ga", "Ga", "O", "O", "O", "O", "O", "O", "Ga", "Ga", "Ga", "O", "O", "O", "Ga", "Ga", "Ga", "O", "O", "O", "O", "O", "O", "Ga", "Ga", "Ga", "O", "O", "O", "Ga", "Ga", "Ga", "O", "O", "O", "O", "O", "O", "Ga", "Ga", "O", "Ga", "O", "O", "Ga", "Ga", "Ga", "O", "O", "O", "Rh", "In", "In", "In", "In", "In", "Rh", "Rh", "Rh", "Rh", "Rh", "In", "In", "In", "In", "In", "In", "In", "In", "Rh", "Rh", "Rh", "Rh", "In", "In", "In", "In", "Rh", "Rh", "Rh", "Rh"], "cartesian_positions_angstrom": [[-3.055, 7.935, -15.158], [-3.05, 4.785, -15.031], [1.512, 4.885, -14.947], [1.514, 7.859, -14.893], [-0.802, 3.306, -14.876], [-0.726, 9.425, -14.883], [3.869, 6.363, -14.646], [-0.829, 6.366, -14.663], [1.534, 3.086, -12.856], [-3.029, 6.45, -12.546], [-1.089, 1.823, -12.478], [-0.42, 7.955, -12.476], [3.443, 4.829, -12.428], [-0.394, 4.824, -12.43], [1.529, 9.823, -12.43], [3.101, 6.371, -10.821], [-0.053, 6.371, -10.823], [-3.036, 6.423, -10.486], [1.523, 3.309, -10.36], [-1.666, 3.427, -10.144], [0.157, 9.555, -10.144], [-1.42, 8.562, -9.876], [-0.09, 2.435, -9.872], [1.522, 6.53, -9.606], [1.524, 8.419, -9.583], [-0.008, 0.542, -9.413], [-1.506, 6.67, -9.414], [1.522, 4.691, -8.963], [-1.534, 4.735, -8.808], [0.02, 10.862, -8.807], [3.047, 6.733, -8.105], [-0.005, 6.733, -8.106], [-3.036, 6.796, -8.016], [-0.007, 4.851, -7.447], [3.047, 4.851, -7.448], [-3.037, 4.896, -7.376], [-1.503, 9.086, -7.105], [-0.014, 2.959, -7.104], [1.52, 9.11, -7.014], [3.028, 8.087, -6.806], [0.012, 8.087, -6.806], [-3.037, 8.143, -6.76], [-1.504, 5.226, -6.247], [-0.013, 11.353, -6.247], [1.52, 5.172, -6.289], [3.04, 7.617, -5.027], [-0.001, 7.617, -5.028], [-3.038, 7.635, -5.008], [-1.519, 4.751, -4.484], [0.0, 10.878, -4.484], [1.519, 4.751, -4.484], [-1.519, 9.885, -4.196], [0.0, 3.757, -4.196], [1.519, 9.885, -4.196], [-1.519, 7.976, -3.866], [0.0, 1.848, -3.866], [1.519, 7.976, -3.866], [-1.519, 6.085, -3.178], [0.0, 12.213, -3.178], [1.519, 6.085, -3.178], [3.038, 8.141, -2.462], [0.0, 8.141, -2.462], [-3.038, 8.141, -2.462], [3.038, 6.251, -1.775], [0.0, 6.251, -1.775], [-3.038, 6.251, -1.775], [3.038, 4.341, -1.445], [0.0, 4.341, -1.445], [-3.038, 4.341, -1.445], [-1.519, 3.348, -1.156], [0.0, 9.476, -1.156], [1.519, 3.348, -1.156], [-1.519, 6.604, -0.616], [0.0, 0.476, -0.616], [1.519, 6.604, -0.616], [-1.519, 2.88, 0.616], [0.0, 9.008, 0.616], [1.519, 2.88, 0.616], [-1.519, 6.136, 1.156], [0.0, 0.008, 1.156], [1.519, 6.136, 1.156], [3.038, 5.143, 1.445], [0.0, 5.143, 1.445], [-3.038, 5.143, 1.445], [-1.519, 9.361, 1.775], [0.0, 3.233, 1.775], [1.519, 9.361, 1.775], [-1.519, 7.471, 2.462], [0.0, 1.343, 2.462], [1.519, 7.471, 2.462], [-1.519, 3.399, 3.178], [0.0, 9.527, 3.178], [1.519, 3.399, 3.178], [3.038, 7.636, 3.866], [0.0, 7.636, 3.866], [-3.038, 7.636, 3.866], [3.038, 5.727, 4.196], [0.0, 5.727, 4.196], [-3.038, 5.727, 4.196], [-1.519, 4.734, 4.484], [0.0, 10.861, 4.484], [1.519, 4.734, 4.484], [-1.519, 7.977, 5.008], [0.001, 1.867, 5.028], [1.518, 7.995, 5.028], [-1.521, 4.311, 6.289], [0.013, 10.386, 6.247], [1.504, 4.258, 6.247], [-1.521, 7.468, 6.76], [-0.013, 1.397, 6.806], [1.529, 7.525, 6.806], [3.037, 6.502, 7.014], [-3.055, 6.525, 7.103], [0.013, 6.525, 7.105], [3.036, 4.587, 7.376], [0.006, 4.632, 7.447], [-3.048, 4.632, 7.448], [-1.522, 8.815, 8.015], [0.003, 2.75, 8.106], [1.508, 8.878, 8.106], [1.531, 4.748, 8.808], [-0.022, 10.877, 8.807], [-1.525, 4.792, 8.964], [0.004, 8.941, 9.413], [1.503, 2.813, 9.415], [3.03, 7.191, 9.584], [-1.526, 2.952, 9.606], [0.088, 7.048, 9.878], [-3.139, 7.049, 9.871], [1.665, 6.053, 10.145], [4.399, 6.058, 10.142], [-1.527, 6.174, 10.361], [-1.524, 9.188, 10.487], [0.049, 3.11, 10.824], [1.451, 9.24, 10.821], [3.021, 5.787, 12.431], [1.104, 10.782, 12.424], [0.384, 4.656, 12.436], [1.078, 7.656, 12.474], [0.408, 1.529, 12.482], [-1.537, 9.159, 12.546], [-1.544, 6.396, 12.857], [0.66, 9.245, 14.638], [0.8, 3.116, 14.674], [0.773, 6.178, 14.879], [-3.86, 6.18, 14.884], [3.014, 7.75, 14.894], [-1.544, 4.596, 14.947], [3.017, 4.695, 15.031], [-1.538, 7.674, 15.158], [0.752, 1.607, 17.186], [0.755, 4.624, 17.184], [0.771, 7.708, 17.19], [0.77, 10.762, 17.178], [-1.529, 3.1, 17.283], [-1.509, 6.135, 17.367], [-1.509, 9.251, 17.328], [3.038, 6.201, 17.314], [3.104, 7.728, 19.636], [-1.45, 4.617, 19.634], [-1.469, 7.715, 19.644], [3.088, 4.642, 19.633], [0.806, 9.227, 19.494], [-3.756, 6.216, 19.454], [0.825, 3.124, 19.537], [0.818, 6.149, 19.506]]}}], "notes_on_the_results": {"notes": ["the search could add or remove atoms at the chemical potentials given, as if from a reservoir, and the interface energy includes what that gained; had the two crystals been their only source, with pure elements left over, the same cells would give 1.70 J/m², or less if those elements reacted in turn", "the valence edge is the highest level on the k-mesh, without spin–orbit coupling, so the gap and the hole barrier may be a little over this method's converged values"]}, "run_times": ["structure search with the learned potential PET-MAD, 2 runs (166 to 232 atoms): 637 to 997 s each on 16 vCPUs (AMD EPYC, Intel Xeon).", "r²SCAN relaxation, 2 runs (166 to 232 atoms): 203 to 330 s each on 16 vCPUs (AMD EPYC).", "r²SCAN single point (232 atoms): 789 s on 16 vCPUs (AMD EPYC).", "r²SCAN single point (166 atoms): 447 s on 16 vCPUs (AMD EPYC)."]}